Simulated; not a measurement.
{"formula": "C2H12GaN2O11P3", "space_group": "Cc", "property": "refractive index and optical absorption", "method": {"name": "r²SCAN+rVV10 by independent particles, moved to HSE06's gap, without excitons, local fields, phonons or spin–orbit coupling", "program": "dft", "known_error": "In our tests on 54 crystals with direct gaps over 1.2 eV, it missed the refractive index measured below the gap by 3% on average, while Abbe numbers were about a quarter too high, and absorption near the edge was often only half the measured."}, "notes": ["Local fields would lower the index and the absorption most for light polarised perpendicular to its chains.", "The onsets share the error of HSE06's gap. In our tests on 19 crystals other than halides to which it gave over 6 eV, HSE06 missed the measured gap, mostly an edge of absorption, by 0.65 eV on average, and was usually too narrow.", "The remaining notes are on the crystal's structure and ground state.", "The gap in r²SCAN+rVV10 is typically 20 to 30% too narrow, by our tests."], "structure": {"cell": {"a": 8.516, "b": 14.814, "c": 9.289, "beta": 107.51}, "sites": [["N", "4a", 0, 0.1635, 0], ["N", "4a", 0.1736, 0.253, 0.7047], ["H", "4a", 0.0263, 0.1991, 0.3648], ["H", "4a", 0.0233, 0.2114, 0.0857], ["H", "4a", 0.0855, 0.1125, 0.0364], ["H", "4a", 0.1208, 0.3154, 0.6739], ["H", "4a", 0.113, 0.2064, 0.6242], ["H", "4a", 0.1459, 0.0238, 0.3104], ["H", "4a", 0.2198, 0.284, 0.9341], ["H", "4a", 0.2553, 0.1692, 0.8942], ["H", "4a", 0.2933, 0.2563, 0.7011], ["H", "4a", 0.3853, 0.3631, 0.4906], ["H", "4a", 0.4193, 0.2383, 0.332], ["H", "4a", 0.4492, 0.348, 0.2668], ["Ga", "4a", 0.1699, 0.4907, 0.5605], ["C", "4a", 0.1732, 0.2271, 0.8589], ["C", "4a", 0.4997, 0.2976, 0.3538], ["P", "4a", 0.0737, 0.3663, 0.275], ["P", "4a", 0.4128, 0.0347, 0.2385], ["P", "4a", 0.436, 0.4389, 0.8865], ["O", "4a", 0.0175, 0.2696, 0.2386], ["O", "4a", 0.032, 0.4414, 0.8922], ["O", "4a", 0.0788, -0.002, 0.3767], ["O", "4a", 0.1605, 0.3768, 0.4442], ["O", "4a", 0.1805, 0.4017, 0.1828], ["O", "4a", 0.2395, 0.0659, 0.2155], ["O", "4a", 0.3161, 0.4221, 0.7312], ["O", "4a", 0.3691, 0.4759, 1.0071], ["O", "4a", 0.4067, 0.0757, 0.7333], ["O", "4a", 0.4809, 0.0643, 0.1114], ["O", "4a", 0.5145, 0.3436, 0.9457]], "relaxed_in": "r²SCAN+rVV10", "starting_structure": "a measured one from the Crystallography Open Database"}, "values": {"refractive_index_at_long_wavelengths": 1.57, "electronic_permittivity": 2.47, "refractive_index_at_589_nm": 1.58, "refractive_index_at_589_nm_by_polarisation": {"along b": 1.58, "at 40° from a": 1.58, "at 23° from c": 1.59}, "birefringence_at_long_wavelengths": 0.015, "birefringence_at_589_nm": 0.015, "abbe_number": 83, "onset_of_direct_absorption_at_1_per_μm_eV": 7.7, "onset_above_band_gap_eV": 0.7, "onset_of_direct_absorption_at_10_per_μm_eV": 8.76, "direct_absorption_at_589_nm_per_μm": 0, "efficiency_of_an_ideal_solar_cell_0.5_μm_thick_by_direct_absorption_percent": 0.0}, "ground_state": {"method": "r²SCAN+rVV10", "program": "dft", "energy_above_hull_meV_per_atom": 28, "magnetic_order": "none"}, "notes_on_the_results": {"notes": ["Every transition is moved up by 1.29 eV, which makes the least direct gap 7.03 eV, as in HSE06. The band gap in HSE06 is 7.00 eV, and without phonons nothing is absorbed between the two.", "The transition across r²SCAN+rVV10's least direct gap, at Γ, is weak: its Kane energy 2|p|²/m is 0.03 eV, as a mean over polarisations. The first transition at that point whose mean Kane energy is 1 eV or more lies 1.63 eV higher.", "Direct absorption that is under 1 per μm, but can still matter in a thick piece, begins at the least direct gap of 7.03 eV.", "Some polarisation reaches 1 per μm at 7.54 eV, and at 8.18 eV all of them do, a spread of 0.65 eV. The first polarisation lies at 13° from c and the last along b, 90° apart.", "Up to 14 eV, the mean ε₂, smoothed by 0.1 eV, has a peak of 2.9 at 11.9 eV."]}, "run_times": {"this_property": ["HSE06 single point with band energies (62 atoms, 12 k-points, bands at 3 k-points): 58 s on 16 vCPUs (AMD EPYC).", "r²SCAN+rVV10 single point with independent-particle optics (62 atoms, 40 k-points, 20-point k-mesh for the optics, 274 bands, k·p interpolation between the k-points): 75 s on 16 vCPUs (AMD EPYC).", "r²SCAN+rVV10 single point with independent-particle optics (62 atoms, 40 k-points, 1 k-point for the optics, 104 empty bands): 49 s on 16 vCPUs (AMD EPYC).", "Together these used 49 vCPU-minutes."]}}